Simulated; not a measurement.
{"formula": "CsMoO2(PO4)", "space_group": "Fddd", "property": "relaxed structure and formation energy", "method": {"name": "r²SCAN", "program": "dft", "known_error": "On oxides and halides in our tests, it missed measured formation enthalpies by 0.07 eV per atom and volumes by 1% on average. Its competing phases and elements may have used any of our builds. Put on one zero, their energies agreed within 0.13 meV per atom in nine of ten, but about one magnetic run in fifty ended in another state."}, "notes": ["A learned potential took the relaxation's first steps, and DFT finished it. No distortion of lower symmetry was looked for, except any that an order of spins or orbitals brings, so the crystal may be unstable against one.", "The hull is built from a list of measured and predicted phases of these elements, in the same method. Most of those were relaxed by a learned potential and then loosely by DFT, which in a few left the potential's cell as it was.", "In our tests the cohesive energies of 22 transition metals missed by 0.4 eV per atom on average, and a compound carries its elements' errors in proportion.", "A label such as O1 counts that element's sites, in the structure's order.", "The formation energy is relative to bcc Cs, bcc Mo, black P (measured enthalpies usually start from red P or else from white P, which lies higher) and O₂ molecules.", "Our list of phases has no other structure of this formula, so none was compared.", "In a wide-gap oxide of Ti, V, Nb, Ta, Mo or W, the gap in r²SCAN is typically 0 to 15% below the measured edge of absorption, by our tests."], "values": {"formation_energy_eV_per_atom": -2.33, "energy_above_hull_meV_per_atom": 0, "cohesive_energy_eV_per_atom": 5.3, "band_gap_eV": 3.12, "gap_is_direct": false, "least_direct_gap_eV": 3.19, "density_g_per_cm3": 4.16, "volume_Å3_per_atom": 15.79, "magnetic_order": "none", "dimensions_of_bonding": 3, "is_polar": false, "nearest_neighbours_Å": {"P–O": 1.52, "Mo–O": 1.7, "Cs–O": 3.0}, "neighbours": {"Cs": "10 O at 3.00 to 3.48 Å [4 more O at 3.89 to 3.94 Å]", "Mo": "6 O (2 at 1.70, 2 at 1.99 and 2 at 2.20 Å, the nearest two 101° apart) [MoO₆ octahedron, uneven bonds, angles 80 to 101°]", "P": "4 O (2 at 1.52 and 2 at 1.56 Å)", "O1": "1 P at 1.56 Å, 1 Mo at 1.99 Å (P–O–Mo 146°) and 1 Cs at 3.20 Å", "O2": "1 P at 1.52 Å, 1 Mo at 2.20 Å (P–O–Mo 137°) and 2 Cs at 3.21 and 3.48 Å", "O3": "1 Mo at 1.70 Å and 2 Cs at 3.00 and 3.11 Å"}, "shortest_distances_of_other_pairs_Å": {"Cs–P": 3.8}, "lowest_mixture_of_other_formulas": [{"formula": "Cs4Mo5O15(P2O7)", "space_group": "C222_1", "share_of_atoms": 0.407, "formation_energy_eV_per_atom": -2.297}, {"formula": "Cs2MoO2(P2O7)", "space_group": "Pbca", "share_of_atoms": 0.346, "formation_energy_eV_per_atom": -2.379}, {"formula": "CsMo2P3O14", "space_group": "P2_1", "share_of_atoms": 0.247, "formation_energy_eV_per_atom": -2.27, "structure_is_by_analogy": true}], "energy_above_that_mixture_meV_per_atom": -12}, "measured": ["Measured at an unlisted temperature: a = 10.971 Å, b = 12.601 Å and c = 16.035 Å (Leclaire et al., Solid State Sciences 3, 877, 2001; COD 1534477). The relaxed volume is 2.6% larger. In the measured cell, the relaxed fractional coordinates put every atom within 0.05 Å of its measured place.", "Measured: volume 15.39 Å³/atom (diffraction)."], "structure": {"origin_choice": 2, "cell": {"a": 11.006, "b": 12.787, "c": 16.161}, "sites": [["Cs", "16e", 0.317, 0.125, 0.125], ["Mo", "16f", 0.125, 0.4077, 0.125], ["P", "16g", 0.125, 0.125, 0.4954], ["O", "32h", 0.0297, 0.073, 0.4373], ["O", "32h", 0.0656, 0.0393, 0.7032], ["O", "32h", 0.0619, 0.3232, 0.194]], "relaxed_in": "r²SCAN", "before_relaxation": {"source": "a measured one from the Crystallography Open Database", "space_group": "Fddd", "origin_choice": 2, "cell": {"a": 10.971, "b": 12.601, "c": 16.035}, "sites": [["Cs", "16e", 0.3179, 0.125, 0.125], ["Mo", "16f", 0.125, 0.4074, 0.125], ["P", "16g", 0.125, 0.125, 0.4943], ["O", "32h", 0.0304, 0.0701, 0.4355], ["O", "32h", 0.0643, 0.0405, 0.7025], ["O", "32h", 0.0642, 0.3214, 0.194]]}}, "notes_on_the_results": {"notes": ["Through its 6 O, Mo shares corners with 4 P. Through its 4 O, P shares corners with 4 Mo. That count leaves out Cs.", "The relaxed crystal is itself among the listed phases, one from the Materials Project, and the Materials Project or the COD lists a sample in its space group.", "No moments survive from a start with parallel spins.", "The band gap is indirect, from Γ to a point near k = (0.89, 0, 0). The least direct gap lies at Γ. Here k is in the reciprocal axes of the conventional cell."]}, "run_times": {"relaxation_and_ground_state": ["The learned potential PET-MAD, first guess at the structure, which DFT may not use (36 atoms): 13 s on 4 vCPUs (Intel Xeon).", "r²SCAN single point (36 atoms, 16 k-points, spin-polarised): 34 s on 4 vCPUs (AMD EPYC).", "r²SCAN single point (36 atoms, 75 k-points): 11 s on 16 vCPUs (AMD EPYC).", "r²SCAN relaxation (36 atoms, 16 k-points, 5 steps): 12 s on 16 vCPUs (AMD EPYC).", "r²SCAN single point with band energies, 3 runs (36 atoms, 16 k-points): from 10 s (bands at 10 k-points) to 18 s (bands at 33 k-points) on 16 vCPUs (AMD EPYC), summing to 40 s.", "Together these used 20 vCPU-minutes."]}}